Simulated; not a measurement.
{"formula": "FeNbO3F", "space_group": "P2_1/m", "property": "magnetic ground state among collinear orders", "method": {"name": "r²SCAN+U (U = 2.5 eV on Fe)", "program": "our DFT code", "known_error": "On oxides and halides with a U in our tests, it told rightly whether a magnet has a net moment or is an antiferromagnet in 158 of 184, missed measured ordered moments by 0.3 μB on average, and gave an order to 10 of 11 that really have none. Its competing phases and elements may have used any of our builds. Put on one zero, their energies agreed within 0.13 meV per atom in nine of ten, but about one magnetic run in fifty ended in another state."}, "notes": ["The moments are spins alone, and a site's is that within a sphere whose radius is about 0.4 of its atom's shortest bond.", "A label such as O1 counts that element's sites, in the structure's order.", "In our tests on oxides, the gap in r²SCAN with a U missed measured ones by 0.5 eV on average, and was about as often too wide as too narrow."], "caution": "Some of these results are doubtful; see the notes after them.", "structure": {"cell": {"a": 6.462, "b": 3.692, "c": 6.758, "beta": 111.6}, "sites": [["Fe", "2e", 0.1399, 0.25, 0.1978], ["Nb", "2e", 0.3297, 0.25, 0.78], ["O", "2e", 0.0936, 0.25, 0.8852], ["O", "2e", 0.1884, 0.25, 0.4995], ["O", "2e", 0.581, 0.25, 0.1406], ["F", "2e", 0.6473, 0.25, 0.7534]], "relaxed_in": "r²SCAN+U (U = 2.5 eV on Fe)", "starting_structure": "a calculated one from the Open Quantum Materials Database"}, "values": {"magnetic_order": "antiferromagnetic", "kind_of_order_is_decided_in_this_method": true, "net_moment_μB_per_formula_unit": 0.0, "site_moments_μB": {"Fe": [3.36, -3.36], "O1": [0.06, -0.06], "F": [0.04, -0.04]}, "list_of_orders": [{"order": "the ground state's order (spins opposed in none of the Fe–Fe pairs at 3.20 Å, none at 5.27 Å, all at 5.37 Å and all at 6.46 Å)", "energy_meV_per_magnetic_atom": -1.8}, {"order": "spins opposed in none of the Fe–Fe pairs at 3.20 Å, all at 5.27 Å, all at 5.37 Å and none at 6.46 Å", "energy_meV_per_magnetic_atom": -1.2}, {"order": "spins opposed in none of the Fe–Fe pairs at 3.20 Å, all at 5.27 Å, none at 5.37 Å and all at 6.46 Å", "energy_meV_per_magnetic_atom": -0.7}, {"order": "parallel spins", "energy_meV_per_magnetic_atom": 0}, {"order": "spins opposed in all of the Fe–Fe pairs at 3.20 Å, all at 5.27 Å, none at 5.37 Å and all at 6.46 Å", "energy_meV_per_magnetic_atom": 0.9}]}, "ground_state": {"method": "r²SCAN+U", "program": "our DFT code", "energy_above_hull_meV_per_atom": 26}, "repeats": [{"of": "relaxation and ground state", "report": ["VASP relaxed FeNbO₃F again in r²SCAN+U, from our DFT code's structure and magnetic order, with VASP's own PAW files. Our DFT code's values are in brackets.", "It has space group P2_1/m, with a = 6.455 Å (6.462 Å), b = 3.691 Å (3.692 Å), c = 6.757 Å (6.758 Å), β = 111.56° (111.60°), and no atom shifted by more than 0.010 Å within the cell.", "Formation energy: −2.604 eV per atom (−2.647).", "Volume: 12.48 Å³ per atom (12.49).", "Gap: 1.68 eV (2.22).", "Largest site moment: 3.38 μB (3.36).", "VASP's U acts within its atomic spheres, on other orbitals than our DFT code's, so the codes differ more than they would without a U. They differ most for high-spin Fe²⁺, which this crystal has: in our tests VASP's gap was then 0.4 to 0.5 eV smaller, and its formation energy about 0.2 eV per Fe higher. VASP's fitted energies for Fe, O and F were matched to our DFT code's results, so the formation energies agree partly by construction.", "The repeat ended in the magnetic order that it was started in.", "VASP can't search for the lowest filling of the d orbitals, so it was started from the one that our DFT code found, and kept that. Started from free atoms instead, it finds the same filling."], "run_times": {"this_calculation": ["The learned potential PET-OMat, finite-difference Hessian to precondition DFT's relaxation (24 atoms): 9 s on 4 vCPUs (AMD EPYC).", "VASP, r²SCAN+U relaxation (24 atoms, 140 k-points, spin-polarised, 2 steps): 30 min on 32 vCPUs (AMD EPYC).", "VASP, r²SCAN+U single point (24 atoms, 140 k-points, spin-polarised): 2.2 h on 16 vCPUs (AMD EPYC).", "VASP, r²SCAN+U single point with band energies (24 atoms, 140 k-points, bands at 132 k-points, spin-polarised): 71 min on 32 vCPUs (AMD EPYC).", "Together these used 88 vCPU-hours."]}}], "notes_on_the_results": {"notes": ["By their coarse meshes of k-points, the list's energies can be several meV off.", "The crystal's relaxation began in space group P-1 with 12 atoms in the primitive cell, and ended within 0.03 Å of the higher symmetry of space group P2_1/m.", "Spins are parallel out to 5.27 Å, and opposed in all of the Fe–Fe pairs at 5.37 Å and in none at 6.13 Å. The spins form (101) layers 1.2 to 2.5 Å apart, two up and two down.", "This is the lowest state found from 13 collinear starts. The list's distances and energies, per Fe, are from rougher runs with fewer k-points, on the structure relaxed from parallel spins. With the two compared states relaxed and with the full k-points, this state lies 1.7 meV per Fe below parallel spins. The list leaves out further states, from +0.6 up.", "The electrons with a U may settle in several states, and this is the lowest that a search found in this cell."]}}